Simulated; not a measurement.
{"series": "A molecule breaks one of a surface atom's bonds (the etchant: Br₂; the proton's relay: none; the surface: Si(111), with one F on each top Si atom; the site: 1; the atom's end groups at first: F; the kind of bond: one to the solid; the earlier steps' gas: F₂)", "what_changes": "the number of earlier steps on that atom", "about": "These values are gathered from the members' own records, and the series may have further members that aren't given here. A pair of members is compared in the methods that have both. The methods disagree on it if two put it in opposite orders, each by more than any stated margin, and it's otherwise too close to tell if one is within that margin. Signs are counted likewise. A percentage is null where the mean size is within the margin. Agreement between methods doesn't show that they're right.", "quantities": [{"quantity": "the barrier from the lowest earlier minimum on the surface to the saddle, in eV", "methods_and_checks": [{"for": ["1, (*Si)₂SiF₂, bond to *Si (a back bond)"], "about": "Plane-wave PAW DFT on slabs in VASP 6.6.1, with no zero-point terms. A learned potential proposed the structures, r²SCAN+rVV10 converged them, and any other method is a single point on those. Where 17 saddles from the same search were set against experiments, mostly for small molecules on silicon and metals, r²SCAN+rVV10's energy from the gas was off by 0.38 eV on average (70% of their mean size), and too low in 16. Against seven measured activation energies of eliminations from silanes, halodisilanes and germanes in the gas, r²SCAN+rVV10 with zero-point terms was off by 0.18 eV on average (8%), and missed our mark on the changes between like reactions (0.28 eV off, or about 100% of their mean size). On those molecules ωB97M-V (7%) and CCSD(T) (5%) met our marks. The highest step of one atom's removal didn't predict the measured activation energies of eight whole etches of Si and SiO₂, and missed our mark. Three of those, all by halogens or their atoms, had a stage for which no path to a stable product was found, and the other five were off by 0.8 eV on average (about 80%). These checks, and any counts of repeated searches, are from calculations in our DFT code, another code. The quickest 26 of 28 steps that were searched afresh in both codes had the same sort of outcome, though in one a search found only a part of the path. Their r²SCAN+rVV10 barriers and other energies differed by a mean 0.018 eV (under 2%), and by at most 0.05 eV but for two reaction energies (0.13 and 0.28 eV), whose searches probably found different products. The other 2 weren't compared. RPBE has no dispersion term, so can put a state that dispersion binds, as it does a large adsorbed molecule, far too high. The methods' agreement is therefore also counted without it. A value “on a cluster” is a hybrid's on the slab, corrected to the named method on a cluster that is cut from it, and so isn't independent of that hybrid's."}, {"for": ["2, (*Si)SiF₃, bond to *Si (a back bond)"], "about": "Plane-wave PAW DFT on slabs in VASP 6.6.1, with no zero-point terms. A learned potential proposed the structures, r²SCAN+rVV10 converged them, and any other method is a single point on those. Where 17 saddles from the same search were set against experiments, mostly for small molecules on silicon and metals, r²SCAN+rVV10's energy from the gas was off by 0.38 eV on average (70% of their mean size), and too low in 16. Against seven measured activation energies of eliminations from silanes, halodisilanes and germanes in the gas, r²SCAN+rVV10 with zero-point terms was off by 0.18 eV on average (8%), and missed our mark on the changes between like reactions (0.28 eV off, or about 100% of their mean size). On those molecules ωB97M-V (7%) and CCSD(T) (5%) met our marks. The highest step of one atom's removal didn't predict the measured activation energies of eight whole etches of Si and SiO₂, and missed our mark. Three of those, all by halogens or their atoms, had a stage for which no path to a stable product was found, and the other five were off by 0.8 eV on average (about 80%). These checks, and any counts of repeated searches, are from calculations in our DFT code, another code. The quickest 26 of 28 steps that were searched afresh in both codes had the same sort of outcome, though in one a search found only a part of the path. Their r²SCAN+rVV10 barriers and other energies differed by a mean 0.018 eV (under 2%), and by at most 0.05 eV but for two reaction energies (0.13 and 0.28 eV), whose searches probably found different products. The other 2 weren't compared. RPBE has no dispersion term, so can put a state that dispersion binds, as it does a large adsorbed molecule, far too high. The methods' agreement is therefore also counted without it."}], "members": [{"member": "1, (*Si)₂SiF₂, bond to *Si (a back bond)", "note": "Its own record lists a doubt. In the surface before the step F74 lies 1.7 Å under Si46, where it may not get directly from the gas.", "r²SCAN+rVV10": 0.64, "HSE06-D3(BJ)": 0.88, "rev-vdW-DF2": 0.57, "RPBE": 0.93, "ωB97M-V on a cluster": 1.32}, {"member": "2, (*Si)SiF₃, bond to *Si (a back bond)", "note": "Its own record lists a doubt. A search for the etchant's first reaction there has a record of its own. In the surface before the step F74 lies 2.4 Å under Si46, where it may not get directly from the gas. Earlier steps left its group in a pit, and the value includes the relief of any strain there. Its molecule's second half binds only later, and may well land elsewhere.", "r²SCAN+rVV10": 1.26, "HSE06-D3(BJ)": 1.42, "rev-vdW-DF2": 1.11, "RPBE": 1.47}], "agreement": {"margin": 0.03, "all methods but RPBE and ωB97M-V on a cluster": {"on_each_member's_sign": {"agree": 2, "disagree": 0}, "on_each_pair's_order": {"agree": 1, "disagree": 0}}, "all methods": {"on_each_member's_sign": {"agree": 2, "disagree": 0}, "on_each_pair's_order": {"agree": 1, "disagree": 0}}, "HSE06-D3(BJ) against r²SCAN+rVV10": {"on_each_member's_sign": {"agree": 2, "disagree": 0}, "on_each_pair's_order": {"agree": 1, "disagree": 0}, "mean_difference": 0.2, "mean_absolute_difference_as_percent_of_the_mean_size": 21.1, "mean_absolute_difference_in_changes_between_members_as_percent_of_their_mean_size": 12.9}, "rev-vdW-DF2 against r²SCAN+rVV10": {"on_each_member's_sign": {"agree": 2, "disagree": 0}, "on_each_pair's_order": {"agree": 1, "disagree": 0}, "mean_difference": -0.11, "mean_absolute_difference_as_percent_of_the_mean_size": 11.6, "mean_absolute_difference_in_changes_between_members_as_percent_of_their_mean_size": 12.9}, "RPBE against r²SCAN+rVV10": {"on_each_member's_sign": {"agree": 2, "disagree": 0}, "on_each_pair's_order": {"agree": 1, "disagree": 0}, "mean_difference": 0.25, "mean_absolute_difference_as_percent_of_the_mean_size": 26.3, "mean_absolute_difference_in_changes_between_members_as_percent_of_their_mean_size": 12.9}}}, {"quantity": "the largest rise on the whole way from the reactants to the products, any desorption included, in eV", "methods_and_checks": [{"for": ["1, (*Si)₂SiF₂, bond to *Si (a back bond)"], "about": "Plane-wave PAW DFT on slabs in VASP 6.6.1, with no zero-point terms. A learned potential proposed the structures, r²SCAN+rVV10 converged them, and any other method is a single point on those. Where 17 saddles from the same search were set against experiments, mostly for small molecules on silicon and metals, r²SCAN+rVV10's energy from the gas was off by 0.38 eV on average (70% of their mean size), and too low in 16. Against seven measured activation energies of eliminations from silanes, halodisilanes and germanes in the gas, r²SCAN+rVV10 with zero-point terms was off by 0.18 eV on average (8%), and missed our mark on the changes between like reactions (0.28 eV off, or about 100% of their mean size). On those molecules ωB97M-V (7%) and CCSD(T) (5%) met our marks. The highest step of one atom's removal didn't predict the measured activation energies of eight whole etches of Si and SiO₂, and missed our mark. Three of those, all by halogens or their atoms, had a stage for which no path to a stable product was found, and the other five were off by 0.8 eV on average (about 80%). These checks, and any counts of repeated searches, are from calculations in our DFT code, another code. The quickest 26 of 28 steps that were searched afresh in both codes had the same sort of outcome, though in one a search found only a part of the path. Their r²SCAN+rVV10 barriers and other energies differed by a mean 0.018 eV (under 2%), and by at most 0.05 eV but for two reaction energies (0.13 and 0.28 eV), whose searches probably found different products. The other 2 weren't compared. RPBE has no dispersion term, so can put a state that dispersion binds, as it does a large adsorbed molecule, far too high. The methods' agreement is therefore also counted without it. A value “on a cluster” is a hybrid's on the slab, corrected to the named method on a cluster that is cut from it, and so isn't independent of that hybrid's."}, {"for": ["2, (*Si)SiF₃, bond to *Si (a back bond)"], "about": "Plane-wave PAW DFT on slabs in VASP 6.6.1, with no zero-point terms. A learned potential proposed the structures, r²SCAN+rVV10 converged them, and any other method is a single point on those. Where 17 saddles from the same search were set against experiments, mostly for small molecules on silicon and metals, r²SCAN+rVV10's energy from the gas was off by 0.38 eV on average (70% of their mean size), and too low in 16. Against seven measured activation energies of eliminations from silanes, halodisilanes and germanes in the gas, r²SCAN+rVV10 with zero-point terms was off by 0.18 eV on average (8%), and missed our mark on the changes between like reactions (0.28 eV off, or about 100% of their mean size). On those molecules ωB97M-V (7%) and CCSD(T) (5%) met our marks. The highest step of one atom's removal didn't predict the measured activation energies of eight whole etches of Si and SiO₂, and missed our mark. Three of those, all by halogens or their atoms, had a stage for which no path to a stable product was found, and the other five were off by 0.8 eV on average (about 80%). These checks, and any counts of repeated searches, are from calculations in our DFT code, another code. The quickest 26 of 28 steps that were searched afresh in both codes had the same sort of outcome, though in one a search found only a part of the path. Their r²SCAN+rVV10 barriers and other energies differed by a mean 0.018 eV (under 2%), and by at most 0.05 eV but for two reaction energies (0.13 and 0.28 eV), whose searches probably found different products. The other 2 weren't compared. RPBE has no dispersion term, so can put a state that dispersion binds, as it does a large adsorbed molecule, far too high. The methods' agreement is therefore also counted without it."}], "members": [{"member": "1, (*Si)₂SiF₂, bond to *Si (a back bond)", "note": "Its own record lists a doubt. In the surface before the step F74 lies 1.7 Å under Si46, where it may not get directly from the gas.", "r²SCAN+rVV10": 0.64, "HSE06-D3(BJ)": 0.88, "rev-vdW-DF2": 0.57, "RPBE": 1.13, "ωB97M-V on a cluster": 1.32}, {"member": "2, (*Si)SiF₃, bond to *Si (a back bond)", "note": "Its own record lists a doubt. A search for the etchant's first reaction there has a record of its own. In the surface before the step F74 lies 2.4 Å under Si46, where it may not get directly from the gas. Earlier steps left its group in a pit, and the value includes the relief of any strain there. Its molecule's second half binds only later, and may well land elsewhere.", "r²SCAN+rVV10": 1.26, "HSE06-D3(BJ)": 1.42, "rev-vdW-DF2": 1.11, "RPBE": 1.63}], "agreement": {"margin": 0.03, "all methods but RPBE and ωB97M-V on a cluster": {"on_each_member's_sign": {"agree": 2, "disagree": 0}, "on_each_pair's_order": {"agree": 1, "disagree": 0}}, "all methods": {"on_each_member's_sign": {"agree": 2, "disagree": 0}, "on_each_pair's_order": {"agree": 1, "disagree": 0}}, "HSE06-D3(BJ) against r²SCAN+rVV10": {"on_each_member's_sign": {"agree": 2, "disagree": 0}, "on_each_pair's_order": {"agree": 1, "disagree": 0}, "mean_difference": 0.2, "mean_absolute_difference_as_percent_of_the_mean_size": 21.1, "mean_absolute_difference_in_changes_between_members_as_percent_of_their_mean_size": 12.9}, "rev-vdW-DF2 against r²SCAN+rVV10": {"on_each_member's_sign": {"agree": 2, "disagree": 0}, "on_each_pair's_order": {"agree": 1, "disagree": 0}, "mean_difference": -0.11, "mean_absolute_difference_as_percent_of_the_mean_size": 11.6, "mean_absolute_difference_in_changes_between_members_as_percent_of_their_mean_size": 12.9}, "RPBE against r²SCAN+rVV10": {"on_each_member's_sign": {"agree": 2, "disagree": 0}, "on_each_pair's_order": {"agree": 1, "disagree": 0}, "mean_difference": 0.43, "mean_absolute_difference_as_percent_of_the_mean_size": 45.3, "mean_absolute_difference_in_changes_between_members_as_percent_of_their_mean_size": 19.4}}}, {"quantity": "the saddle's energy from the gas, in eV", "methods_and_checks": [{"for": ["1, (*Si)₂SiF₂, bond to *Si (a back bond)"], "about": "Plane-wave PAW DFT on slabs in VASP 6.6.1, with no zero-point terms. A learned potential proposed the structures, r²SCAN+rVV10 converged them, and any other method is a single point on those. Where 17 saddles from the same search were set against experiments, mostly for small molecules on silicon and metals, r²SCAN+rVV10's energy from the gas was off by 0.38 eV on average (70% of their mean size), and too low in 16. Against seven measured activation energies of eliminations from silanes, halodisilanes and germanes in the gas, r²SCAN+rVV10 with zero-point terms was off by 0.18 eV on average (8%), and missed our mark on the changes between like reactions (0.28 eV off, or about 100% of their mean size). On those molecules ωB97M-V (7%) and CCSD(T) (5%) met our marks. The highest step of one atom's removal didn't predict the measured activation energies of eight whole etches of Si and SiO₂, and missed our mark. Three of those, all by halogens or their atoms, had a stage for which no path to a stable product was found, and the other five were off by 0.8 eV on average (about 80%). These checks, and any counts of repeated searches, are from calculations in our DFT code, another code. The quickest 26 of 28 steps that were searched afresh in both codes had the same sort of outcome, though in one a search found only a part of the path. Their r²SCAN+rVV10 barriers and other energies differed by a mean 0.018 eV (under 2%), and by at most 0.05 eV but for two reaction energies (0.13 and 0.28 eV), whose searches probably found different products. The other 2 weren't compared. RPBE has no dispersion term, so can put a state that dispersion binds, as it does a large adsorbed molecule, far too high. The methods' agreement is therefore also counted without it. A value “on a cluster” is a hybrid's on the slab, corrected to the named method on a cluster that is cut from it, and so isn't independent of that hybrid's."}, {"for": ["2, (*Si)SiF₃, bond to *Si (a back bond)"], "about": "Plane-wave PAW DFT on slabs in VASP 6.6.1, with no zero-point terms. A learned potential proposed the structures, r²SCAN+rVV10 converged them, and any other method is a single point on those. Where 17 saddles from the same search were set against experiments, mostly for small molecules on silicon and metals, r²SCAN+rVV10's energy from the gas was off by 0.38 eV on average (70% of their mean size), and too low in 16. Against seven measured activation energies of eliminations from silanes, halodisilanes and germanes in the gas, r²SCAN+rVV10 with zero-point terms was off by 0.18 eV on average (8%), and missed our mark on the changes between like reactions (0.28 eV off, or about 100% of their mean size). On those molecules ωB97M-V (7%) and CCSD(T) (5%) met our marks. The highest step of one atom's removal didn't predict the measured activation energies of eight whole etches of Si and SiO₂, and missed our mark. Three of those, all by halogens or their atoms, had a stage for which no path to a stable product was found, and the other five were off by 0.8 eV on average (about 80%). These checks, and any counts of repeated searches, are from calculations in our DFT code, another code. The quickest 26 of 28 steps that were searched afresh in both codes had the same sort of outcome, though in one a search found only a part of the path. Their r²SCAN+rVV10 barriers and other energies differed by a mean 0.018 eV (under 2%), and by at most 0.05 eV but for two reaction energies (0.13 and 0.28 eV), whose searches probably found different products. The other 2 weren't compared. RPBE has no dispersion term, so can put a state that dispersion binds, as it does a large adsorbed molecule, far too high. The methods' agreement is therefore also counted without it."}], "members": [{"member": "1, (*Si)₂SiF₂, bond to *Si (a back bond)", "note": "Its own record lists a doubt. In the surface before the step F74 lies 1.7 Å under Si46, where it may not get directly from the gas.", "r²SCAN+rVV10": 0.42, "HSE06-D3(BJ)": 0.63, "rev-vdW-DF2": 0.36, "RPBE": 1.13, "ωB97M-V on a cluster": 1.11}, {"member": "2, (*Si)SiF₃, bond to *Si (a back bond)", "note": "Its own record lists a doubt. A search for the etchant's first reaction there has a record of its own. In the surface before the step F74 lies 2.4 Å under Si46, where it may not get directly from the gas. Earlier steps left its group in a pit, and the value includes the relief of any strain there. Its molecule's second half binds only later, and may well land elsewhere.", "r²SCAN+rVV10": 1.02, "HSE06-D3(BJ)": 1.16, "rev-vdW-DF2": 0.9, "RPBE": 1.63}], "agreement": {"margin": 0.03, "all methods but RPBE and ωB97M-V on a cluster": {"on_each_member's_sign": {"agree": 2, "disagree": 0}, "on_each_pair's_order": {"agree": 1, "disagree": 0}}, "all methods": {"on_each_member's_sign": {"agree": 2, "disagree": 0}, "on_each_pair's_order": {"agree": 1, "disagree": 0}}, "HSE06-D3(BJ) against r²SCAN+rVV10": {"on_each_member's_sign": {"agree": 2, "disagree": 0}, "on_each_pair's_order": {"agree": 1, "disagree": 0}, "mean_difference": 0.175, "mean_absolute_difference_as_percent_of_the_mean_size": 24.3, "mean_absolute_difference_in_changes_between_members_as_percent_of_their_mean_size": 11.7}, "rev-vdW-DF2 against r²SCAN+rVV10": {"on_each_member's_sign": {"agree": 2, "disagree": 0}, "on_each_pair's_order": {"agree": 1, "disagree": 0}, "mean_difference": -0.09, "mean_absolute_difference_as_percent_of_the_mean_size": 12.5, "mean_absolute_difference_in_changes_between_members_as_percent_of_their_mean_size": 10.0}, "RPBE against r²SCAN+rVV10": {"on_each_member's_sign": {"agree": 2, "disagree": 0}, "on_each_pair's_order": {"agree": 1, "disagree": 0}, "mean_difference": 0.66, "mean_absolute_difference_as_percent_of_the_mean_size": 91.7, "mean_absolute_difference_in_changes_between_members_as_percent_of_their_mean_size": 16.7}}}, {"quantity": "the adsorption energy, in eV", "methods_and_checks": [{"for": ["1, (*Si)₂SiF₂, bond to *Si (a back bond)"], "about": "Plane-wave PAW DFT on slabs in VASP 6.6.1, with no zero-point terms. A learned potential proposed the structures, r²SCAN+rVV10 converged them, and any other method is a single point on those. Where 17 saddles from the same search were set against experiments, mostly for small molecules on silicon and metals, r²SCAN+rVV10's energy from the gas was off by 0.38 eV on average (70% of their mean size), and too low in 16. Against seven measured activation energies of eliminations from silanes, halodisilanes and germanes in the gas, r²SCAN+rVV10 with zero-point terms was off by 0.18 eV on average (8%), and missed our mark on the changes between like reactions (0.28 eV off, or about 100% of their mean size). On those molecules ωB97M-V (7%) and CCSD(T) (5%) met our marks. The highest step of one atom's removal didn't predict the measured activation energies of eight whole etches of Si and SiO₂, and missed our mark. Three of those, all by halogens or their atoms, had a stage for which no path to a stable product was found, and the other five were off by 0.8 eV on average (about 80%). These checks, and any counts of repeated searches, are from calculations in our DFT code, another code. The quickest 26 of 28 steps that were searched afresh in both codes had the same sort of outcome, though in one a search found only a part of the path. Their r²SCAN+rVV10 barriers and other energies differed by a mean 0.018 eV (under 2%), and by at most 0.05 eV but for two reaction energies (0.13 and 0.28 eV), whose searches probably found different products. The other 2 weren't compared. RPBE has no dispersion term, so can put a state that dispersion binds, as it does a large adsorbed molecule, far too high. The methods' agreement is therefore also counted without it. A value “on a cluster” is a hybrid's on the slab, corrected to the named method on a cluster that is cut from it, and so isn't independent of that hybrid's."}, {"for": ["2, (*Si)SiF₃, bond to *Si (a back bond)"], "about": "Plane-wave PAW DFT on slabs in VASP 6.6.1, with no zero-point terms. A learned potential proposed the structures, r²SCAN+rVV10 converged them, and any other method is a single point on those. Where 17 saddles from the same search were set against experiments, mostly for small molecules on silicon and metals, r²SCAN+rVV10's energy from the gas was off by 0.38 eV on average (70% of their mean size), and too low in 16. Against seven measured activation energies of eliminations from silanes, halodisilanes and germanes in the gas, r²SCAN+rVV10 with zero-point terms was off by 0.18 eV on average (8%), and missed our mark on the changes between like reactions (0.28 eV off, or about 100% of their mean size). On those molecules ωB97M-V (7%) and CCSD(T) (5%) met our marks. The highest step of one atom's removal didn't predict the measured activation energies of eight whole etches of Si and SiO₂, and missed our mark. Three of those, all by halogens or their atoms, had a stage for which no path to a stable product was found, and the other five were off by 0.8 eV on average (about 80%). These checks, and any counts of repeated searches, are from calculations in our DFT code, another code. The quickest 26 of 28 steps that were searched afresh in both codes had the same sort of outcome, though in one a search found only a part of the path. Their r²SCAN+rVV10 barriers and other energies differed by a mean 0.018 eV (under 2%), and by at most 0.05 eV but for two reaction energies (0.13 and 0.28 eV), whose searches probably found different products. The other 2 weren't compared. RPBE has no dispersion term, so can put a state that dispersion binds, as it does a large adsorbed molecule, far too high. The methods' agreement is therefore also counted without it."}], "members": [{"member": "1, (*Si)₂SiF₂, bond to *Si (a back bond)", "note": "Its own record lists a doubt. In the surface before the step F74 lies 1.7 Å under Si46, where it may not get directly from the gas.", "r²SCAN+rVV10": -0.23, "HSE06-D3(BJ)": -0.24, "rev-vdW-DF2": -0.21, "RPBE": 0.2, "ωB97M-V on a cluster": -0.21}, {"member": "2, (*Si)SiF₃, bond to *Si (a back bond)", "note": "Its own record lists a doubt. A search for the etchant's first reaction there has a record of its own. In the surface before the step F74 lies 2.4 Å under Si46, where it may not get directly from the gas. Earlier steps left its group in a pit, and the value includes the relief of any strain there.", "r²SCAN+rVV10": -0.24, "HSE06-D3(BJ)": -0.26, "rev-vdW-DF2": -0.22, "RPBE": 0.17}], "agreement": {"margin": 0.03, "all methods but RPBE and ωB97M-V on a cluster": {"on_each_member's_sign": {"agree": 2, "disagree": 0}, "on_each_pair's_order": {"agree": 0, "disagree": 0, "too_close_to_tell": 1}}, "all methods": {"on_each_member's_sign": {"agree": 0, "disagree": 2}, "on_each_pair's_order": {"agree": 0, "disagree": 0, "too_close_to_tell": 1}}, "HSE06-D3(BJ) against r²SCAN+rVV10": {"on_each_member's_sign": {"agree": 2, "disagree": 0}, "on_each_pair's_order": {"agree": 0, "disagree": 0, "too_close_to_tell": 1}, "mean_difference": -0.015, "mean_absolute_difference_as_percent_of_the_mean_size": 6.4, "mean_absolute_difference_in_changes_between_members_as_percent_of_their_mean_size": null}, "rev-vdW-DF2 against r²SCAN+rVV10": {"on_each_member's_sign": {"agree": 2, "disagree": 0}, "on_each_pair's_order": {"agree": 0, "disagree": 0, "too_close_to_tell": 1}, "mean_difference": 0.02, "mean_absolute_difference_as_percent_of_the_mean_size": 8.5, "mean_absolute_difference_in_changes_between_members_as_percent_of_their_mean_size": null}, "RPBE against r²SCAN+rVV10": {"on_each_member's_sign": {"agree": 0, "disagree": 2}, "on_each_pair's_order": {"agree": 0, "disagree": 0, "too_close_to_tell": 1}, "mean_difference": 0.42, "mean_absolute_difference_as_percent_of_the_mean_size": 178.7, "mean_absolute_difference_in_changes_between_members_as_percent_of_their_mean_size": null}}}, {"quantity": "the reaction energy, in eV", "methods_and_checks": [{"for": ["1, (*Si)₂SiF₂, bond to *Si (a back bond)"], "about": "Plane-wave PAW DFT on slabs in VASP 6.6.1, with no zero-point terms. A learned potential proposed the structures, r²SCAN+rVV10 converged them, and any other method is a single point on those. Where 17 saddles from the same search were set against experiments, mostly for small molecules on silicon and metals, r²SCAN+rVV10's energy from the gas was off by 0.38 eV on average (70% of their mean size), and too low in 16. Against seven measured activation energies of eliminations from silanes, halodisilanes and germanes in the gas, r²SCAN+rVV10 with zero-point terms was off by 0.18 eV on average (8%), and missed our mark on the changes between like reactions (0.28 eV off, or about 100% of their mean size). On those molecules ωB97M-V (7%) and CCSD(T) (5%) met our marks. The highest step of one atom's removal didn't predict the measured activation energies of eight whole etches of Si and SiO₂, and missed our mark. Three of those, all by halogens or their atoms, had a stage for which no path to a stable product was found, and the other five were off by 0.8 eV on average (about 80%). These checks, and any counts of repeated searches, are from calculations in our DFT code, another code. The quickest 26 of 28 steps that were searched afresh in both codes had the same sort of outcome, though in one a search found only a part of the path. Their r²SCAN+rVV10 barriers and other energies differed by a mean 0.018 eV (under 2%), and by at most 0.05 eV but for two reaction energies (0.13 and 0.28 eV), whose searches probably found different products. The other 2 weren't compared. RPBE has no dispersion term, so can put a state that dispersion binds, as it does a large adsorbed molecule, far too high. The methods' agreement is therefore also counted without it. A value “on a cluster” is a hybrid's on the slab, corrected to the named method on a cluster that is cut from it, and so isn't independent of that hybrid's."}, {"for": ["2, (*Si)SiF₃, bond to *Si (a back bond)"], "about": "Plane-wave PAW DFT on slabs in VASP 6.6.1, with no zero-point terms. A learned potential proposed the structures, r²SCAN+rVV10 converged them, and any other method is a single point on those. Where 17 saddles from the same search were set against experiments, mostly for small molecules on silicon and metals, r²SCAN+rVV10's energy from the gas was off by 0.38 eV on average (70% of their mean size), and too low in 16. Against seven measured activation energies of eliminations from silanes, halodisilanes and germanes in the gas, r²SCAN+rVV10 with zero-point terms was off by 0.18 eV on average (8%), and missed our mark on the changes between like reactions (0.28 eV off, or about 100% of their mean size). On those molecules ωB97M-V (7%) and CCSD(T) (5%) met our marks. The highest step of one atom's removal didn't predict the measured activation energies of eight whole etches of Si and SiO₂, and missed our mark. Three of those, all by halogens or their atoms, had a stage for which no path to a stable product was found, and the other five were off by 0.8 eV on average (about 80%). These checks, and any counts of repeated searches, are from calculations in our DFT code, another code. The quickest 26 of 28 steps that were searched afresh in both codes had the same sort of outcome, though in one a search found only a part of the path. Their r²SCAN+rVV10 barriers and other energies differed by a mean 0.018 eV (under 2%), and by at most 0.05 eV but for two reaction energies (0.13 and 0.28 eV), whose searches probably found different products. The other 2 weren't compared. RPBE has no dispersion term, so can put a state that dispersion binds, as it does a large adsorbed molecule, far too high. The methods' agreement is therefore also counted without it."}], "members": [{"member": "1, (*Si)₂SiF₂, bond to *Si (a back bond)", "note": "Its own record lists a doubt. In the surface before the step F74 lies 1.7 Å under Si46, where it may not get directly from the gas. It's to the lowest product found, which is at another bond or site than the path. The path's own is -1.20 eV in r²SCAN+rVV10. The lowest product also has Si46–F74 parted, which its energy includes.", "r²SCAN+rVV10": -1.33, "HSE06-D3(BJ)": -1.2, "rev-vdW-DF2": -1.13, "RPBE": -0.18}, {"member": "2, (*Si)SiF₃, bond to *Si (a back bond)", "note": "Its own record lists a doubt. A search for the etchant's first reaction there has a record of its own. In the surface before the step F74 lies 2.4 Å under Si46, where it may not get directly from the gas. Earlier steps left its group in a pit, and the value includes the relief of any strain there.", "r²SCAN+rVV10": -2.5, "HSE06-D3(BJ)": -2.52, "rev-vdW-DF2": -2.35, "RPBE": -2.54}], "agreement": {"margin": 0.03, "all methods but RPBE": {"on_each_member's_sign": {"agree": 2, "disagree": 0}, "on_each_pair's_order": {"agree": 1, "disagree": 0}}, "all methods": {"on_each_member's_sign": {"agree": 2, "disagree": 0}, "on_each_pair's_order": {"agree": 1, "disagree": 0}}, "HSE06-D3(BJ) against r²SCAN+rVV10": {"on_each_member's_sign": {"agree": 2, "disagree": 0}, "on_each_pair's_order": {"agree": 1, "disagree": 0}, "mean_difference": 0.055, "mean_absolute_difference_as_percent_of_the_mean_size": 3.9, "mean_absolute_difference_in_changes_between_members_as_percent_of_their_mean_size": 12.8}, "rev-vdW-DF2 against r²SCAN+rVV10": {"on_each_member's_sign": {"agree": 2, "disagree": 0}, "on_each_pair's_order": {"agree": 1, "disagree": 0}, "mean_difference": 0.175, "mean_absolute_difference_as_percent_of_the_mean_size": 9.1, "mean_absolute_difference_in_changes_between_members_as_percent_of_their_mean_size": 4.3}, "RPBE against r²SCAN+rVV10": {"on_each_member's_sign": {"agree": 2, "disagree": 0}, "on_each_pair's_order": {"agree": 1, "disagree": 0}, "mean_difference": 0.555, "mean_absolute_difference_as_percent_of_the_mean_size": 31.1, "mean_absolute_difference_in_changes_between_members_as_percent_of_their_mean_size": 101.7}}}]}